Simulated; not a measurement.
{"formula": "Mn2Sb", "space_group": "P4/nmm", "property": "relaxed structure and ground state", "method": {"name": "AM05", "program": "VASP 6.6.1", "in_general": "The crystal is relaxed with density functional theory in VASP, a plane-wave PAW code, using AM05, a GGA functional, with spin. DFT starts from a learned potential's guess (PET-MAD or PET-OMat) where that lies near the starting structure, and from the starting structure too where the guess goes far. A few collinear magnetic orders are tried wherever a moment survives, and the relaxation keeps the starting symmetry unless such an order lowers it. All this is at 0 K, for perfectly ordered crystals, without zero-point energy, spin–orbit coupling, a Hubbard U or long-range dispersion forces. VASP gives the energies, forces and stresses, and our own optimiser moves the atoms and the cell, with the stress corrected for the finite cutoff."}, "structure": {"origin_choice": 2, "cell": {"a": 3.885, "c": 5.939}, "sites": [["Mn", "2a", 0.75, 0.25, 0], ["Mn", "2c", 0.25, 0.25, 0.2377], ["Sb", "2c", 0.25, 0.25, 0.6965]], "relaxed_in": "AM05", "starting_structure": "a measured one from the Crystallography Open Database", "before_relaxation": {"space_group": "P4/nmm", "origin_choice": 2, "cell": {"a": 4.078, "c": 6.557}, "sites": [["Mn", "2a", 0.75, 0.25, 0], ["Mn", "2c", 0.25, 0.25, 0.2897], ["Sb", "2c", 0.25, 0.25, 0.7207]]}}, "values": {"volume_Å3_per_atom": 14.94, "density_g_per_cm3": 8.58, "formation_energy_eV_per_atom": 0.052, "band_gap_eV": 0.0, "magnetic_order": "antiferromagnetic", "net_spin_moment_μB_per_formula_unit": 0.0, "largest_atomic_spin_moment_μB": 2.29}, "measured": ["Measured at an unlisted temperature: a = 4.078 Å and c = 6.557 Å (Zeitschrift für Kristallographie 171, 23, 1985; COD 9008320). The relaxed volume is 17.8% smaller. In the measured cell, the relaxed fractional coordinates put the farthest atom 0.34 Å from its measured place. One Mn atom's nearest neighbours in the measured crystal include Mn at 2.79 Å, and in the relaxed one those two lie 2.40 Å apart."], "notes_on_the_results": {"notes": ["Relaxed Mn₂Sb: space group P4/nmm, 6 atoms in the primitive cell, 14.94 Å³ per atom, 8.58 g/cm³", "Neighbours: Mn1 has 8 Mn (4 at 2.40 and 4 at 2.75 Å) and 4 Sb at 2.65 Å [distorted cuboctahedron]. Mn2 has 4 Mn at 2.40 Å and 5 Sb (1 at 2.72 and 4 at 2.77 Å). Sb has 9 Mn (4 at 2.65, 1 at 2.72 and 4 at 2.77 Å). The shortest Sb–Sb distance is 3.60 Å.", "Formation energy: 0.052 eV per atom, from fcc Mn (space group Fm-3m, not its usual form) and rhombohedral Sb (space group R-3m).", "Magnetism: antiferromagnetic, with no net moment. Spins are parallel out to 3.89 Å, and opposed in all of the Mn2–Mn2 pairs at 3.94 Å and in none at 4.15 Å. The spins form (001) layers 2.8 to 3.1 Å apart, two up and two down. The moments within atomic spheres, whose radii are about 0.4 of each atom's shortest bond and so grow with it, are Mn2 ±2.29 μB.", "This is the lowest state found from 30 collinear starts (two more did not converge). On one structure close to the final one, rougher runs with fewer k-points give the states these energies in meV per magnetic atom, by the share of Mn2–Mn2 pairs that are opposed: this order (none at 3.89 Å, all at 3.94 Å and none at 4.15 Å), −42; parallel on Mn2 with Mn1 opposed, 0; none at 3.89 Å, all at 3.94 Å and all at 4.15 Å, +40; none at 3.89 Å, none at 3.94 Å and all at 4.15 Å, +40; all at 3.89 Å, half at 3.94 Å and half at 4.15 Å, +52. With each relaxed and with the full k-points, this state lies 12.2 meV per magnetic atom below the state that parallel spins led to. Some spins of a parallel start turned over by themselves, so there is no relaxed parallel state to compare with. The atoms that count as magnetic here are half of the Mn.", "Band gap (AM05): none, so it is a metal. The density of states at the Fermi level, averaged over about 0.1 eV, is 0.52 per eV per atom."]}, "run_times": {"this_calculation": ["VASP, AM05 single point, 39 runs: from 29 s (6 atoms, 75 k-points, spin-polarised, light settings) to 10 min (12 atoms, 128 k-points, spin-polarised, light settings) on 16 vCPUs, summing to 1.9 h.", "The learned potential PET-OMat, finite-difference Hessian to precondition DFT's relaxation, 14 runs: from 7 s to 14 s (both of those: 12 atoms) on 4 vCPUs (AMD EPYC), summing to 2.2 min.", "VASP, AM05 relaxation, 13 runs: from 92 s (6 atoms, 216 k-points, 4 steps) to 24 min (12 atoms, 108 k-points, spin-polarised, 7 steps) on 16 vCPUs, summing to 2.7 h.", "VASP, AM05 single point, with its SCF unconverged, 4 runs (12 atoms, 128 k-points, spin-polarised, light settings): 33 to 72 min each on 16 vCPUs, summing to 4.1 h.", "VASP, check of an input that wasn't run, unfinished, 3 runs: 2 s each on 16 vCPUs, summing to 6 s.", "VASP, AM05 relaxation, with its SCF unconverged, 2 runs (12 atoms, 128 k-points, spin-polarised): 74 min to 2.2 h each on 16 vCPUs.", "VASP, AM05 single point with band energies (12 atoms, 256 k-points, bands at 85 k-points, spin-polarised): 12 min on 16 vCPUs (AMD EPYC).", "Together these used 197 vCPU-hours."]}}